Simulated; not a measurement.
{"formula": "Mg5Ge2Bi2", "space_group": "Cmce", "property": "optical response and colour of a metal", "method": {"name": "r²SCAN", "program": "dft", "known_error": "In our tests on 21 metals, its reflectance near 633 nm missed the measured one by 4 percentage points in the median, but by 19 to 28 in copper, TiN and AuAl₂, and in an earlier test by 38 in VN."}, "notes": ["The spectrum is that of independent particles, without local fields or spin–orbit coupling. The free electrons' damping isn't calculated, but taken as 0.1 eV. The transitions between bands are smeared by 0.1 eV, and their lifetimes, which would smooth peaks and dips, are left out.", "A reflectance is a flat surface's at normal incidence, and the colour is that of its mirror reflection in daylight. They and ε are means over polarisations. The film is free-standing and has that mean ε, and the sunlight is AM1.5G. The sphere is far smaller than the wavelength, and a value for a range is a mean over photon energy.", "The lowest plasmon is taken as the first energy at which ε₁ rises through zero with an ε₂ under 2, or under 5 if that zero is sharp. The strongest peak of energy loss can lie far higher. Over 8 eV ε₁ often grazes zero, so the plasmon can be many eV wide, and another zero could have counted. Its energy hasn't been tested against measurement."], "structure": {"cell": {"a": 15.776, "b": 6.768, "c": 7.695}, "sites": [["Mg", "4a", 0, 0, 0], ["Mg", "16g", 0.1226, 0.16, 0.3168], ["Ge", "8f", 0, 0.1299, 0.6241], ["Bi", "8d", 0.2205, 0, 0]], "relaxed_in": "r²SCAN", "starting_structure": "a calculated one from the Alexandria database"}, "values": {"unscreened_plasma_energy_of_free_electrons_eV": 3.15, "least_unscreened_plasma_energy_over_polarisations_eV": 1.91, "polarisation_of_plasmon_and_onset": "along b", "lowest_plasmon_eV": 14.15, "interband_onset_eV": null, "reflectance_percent": {"450 nm": 58, "550 nm": 58, "633 nm": 56, "650 nm": 56}, "permittivity_at_633_nm": {"ε1": 7.4, "ε2": 27}, "interband_ε2": {"0.5 eV": 29, "0.75 eV": 34, "1 eV": 22, "1.25 eV": 23, "1.5 eV": 25, "2 eV": 27, "3 eV": 23, "5 eV": 6.0}, "colour_CIELAB": {"L*": 80, "a*": -1, "b*": 0, "C*": 1}, "sunlight_absorbed_by_an_opaque_piece_percent": 44, "daylight_through_a_10_nm_film_percent": 15, "width_of_hyperbolic_range_eV": 0.0, "absorption_of_a_small_sphere_in_water_um2_per_um3": {"400 to 700 nm": 9.8, "700 to 1350 nm": 3.9}, "mean_interband_ε2_from_800_to_2500_nm": 27}, "ground_state": {"method": "r²SCAN", "program": "dft", "energy_above_hull_meV_per_atom": 104, "magnetic_order": "none"}, "notes_on_the_results": {"notes": ["The free electrons' plasma energy is 3.15 eV (1.9 along a, 3.8 along b and 3.4 along c). The plasmon is given for light polarised along b, where the crystal conducts best. That polarisation's ε₁ first rises through zero at 1.08 eV, but with an ε₂ of 26 that is too damped to count as a plasmon. The lowest zero that is sharp, or has little loss, is the plasmon at 14.15 eV.", "Up to 8 eV, the mean ε₂ of the transitions between bands has a local peak of 29 at 2.2 eV. For light polarised along b, the ε₂ of the transitions between bands is already over 1 at 0.3 eV, the lowest energy that is looked at, so no onset is given. A clear window, in which it stays under 1 just above the plasmon, is looked for only where the plasmon lies under 5 eV.", "At 633 nm, by axis, ε is 13 + 22i along a, −3.0 + 29i along b and 12 + 30i along c. Depending on the polarisation, it reflects 50% along a, 61% along b and 56% along c, a contrast of 11 points.", "The absorption of a small sphere of it in water has no strong, clear peak between 0.5 and 5 eV, but rises to 63 μm² per μm³ by 5 eV. The sphere's plasmon needs ε₁ near −3.5 and a small ε₂.", "From 1.85 eV to 3.06 eV, ε₁ is negative for one polarisation and positive for another, and that is the widest of several such stretches. But to count as hyperbolic it has to be larger in size than ε₂ in both, and no such range is 0.05 eV wide. Within that stretch it comes nearest at 2.56 eV, where ε is 6.7 + 25i along a, −5.0 + 22i along b and −2.3 + 26i along c."]}, "run_times": {"this_property": ["r²SCAN single point with independent-particle optics (18 atoms, 160 k-points, 80-point k-mesh for the optics, 225 bands, k·p interpolation between the k-points): 80 s on 16 vCPUs (Intel Xeon)."]}}